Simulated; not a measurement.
{"formula": "C12H16CdN2O8", "space_group": "C2/m", "property": "refractive index and optical absorption", "method": {"name": "r²SCAN+rVV10 by independent particles, moved to HSE06's gap, without excitons, local fields, phonons or spin–orbit coupling", "program": "dft", "known_error": "In our tests on three crystals of molecules or rare-gas atoms the refractive index was 6 to 9% too high, partly because their relaxed cells are denser than the measured ones."}, "notes": ["Local fields, which are strong in a molecule or a molecular ion, would lower the index most along its bonds, and can halve the birefringence, though they hardly changed a carbonate's.", "The onsets rest on HSE06's gap, which is too narrow in such crystals, and leave out excitons, which lower a real edge and so take back much of that error, or reverse it. In our two tests, that gap lay 0.3 and 0.4 eV above the measured edge of absorption.", "Coordinates of k are in the reciprocal axes of the conventional cell.", "The remaining notes are on the crystal's structure and ground state.", "In a crystal of molecules, the gap in r²SCAN+rVV10 was typically 35 to 45% narrower than by G₀W₀ in our tests."], "structure": {"cell": {"a": 14.27, "b": 6.737, "c": 8.45, "beta": 116.67}, "sites": [["N", "4i", 0.1595, 0, 0.251], ["H", "4i", 0.0839, 0, 0.4105], ["H", "4i", 0.2485, 0, 0.1138], ["H", "4i", 0.4189, 0, 0.3828], ["H", "4i", 0.4193, 0, 0.6831], ["H", "8j", 0.1032, 0.1689, 0.8214], ["H", "8j", 0.1056, 0.33, 0.9596], ["Cd", "2a", 0, 0, 0], ["C", "4i", 0.1594, 0, 0.4089], ["C", "4i", 0.2446, 0, 0.7395], ["C", "4i", 0.2512, 0, 0.5674], ["C", "4i", 0.2518, 0, 0.245], ["C", "4i", 0.347, 0, 0.3964], ["C", "4i", 0.347, 0, 0.5609], ["O", "4i", 0.154, 0, 0.7305], ["O", "4i", 0.3293, 0, 0.8802], ["O", "8j", 0.0597, 0.238, 0.8672]], "relaxed_in": "r²SCAN+rVV10", "starting_structure": "a measured one from the Crystallography Open Database"}, "values": {"refractive_index_at_long_wavelengths": 1.69, "electronic_permittivity": 2.86, "refractive_index_at_589_nm": 1.72, "refractive_index_at_589_nm_by_polarisation": {"along b": 1.51, "nearly perpendicular to the bc plane": 1.81, "at 4° from c": 1.84}, "birefringence_at_long_wavelengths": 0.298, "birefringence_at_589_nm": 0.331, "abbe_number": 30, "onset_of_direct_absorption_at_1_per_μm_eV": 5.06, "onset_above_band_gap_eV": 0.18, "onset_of_direct_absorption_at_10_per_μm_eV": 5.32, "direct_absorption_at_589_nm_per_μm": 0, "efficiency_of_an_ideal_solar_cell_0.5_μm_thick_by_direct_absorption_percent": 0.0}, "ground_state": {"method": "r²SCAN+rVV10", "program": "dft", "energy_above_hull_meV_per_atom": 139, "magnetic_order": "none"}, "notes_on_the_results": {"notes": ["Every transition is moved up by 1.12 eV, which makes the least direct gap 4.92 eV, as in HSE06. The band gap in HSE06 is 4.88 eV, and without phonons nothing is absorbed between the two.", "The transition across r²SCAN+rVV10's least direct gap, at the zone-boundary point k = (1, 0, 0), is forbidden or nearly so: its Kane energy 2|p|²/m is under 0.01 eV. The first transition at that point whose mean Kane energy is 1 eV or more lies 0.30 eV higher.", "Some polarisation reaches 1 per μm at 4.96 eV, and each has done so by 5.22 eV. But they don't all reach it at once until 5.47 eV.", "Up to 12 eV, the mean ε₂, smoothed by 0.1 eV, has peaks of 4.1 at 5.8 eV, 4.6 at 6.4 eV and 2.1 at 8.6 eV.", "The remaining notes are on the crystal's structure and ground state.", "Its volume ends 6% smaller than in the measured structure from which it began. The calculation leaves out thermal and zero-point expansion."]}, "run_times": {"this_property": ["HSE06 single point with band energies (39 atoms, 16 k-points, bands at 3 k-points): 28 s on 16 vCPUs (Intel Xeon).", "r²SCAN+rVV10 single point with independent-particle optics (39 atoms, 60 k-points, 162 bands, k·p interpolation between the k-points): 28 s on 16 vCPUs (AMD EPYC).", "r²SCAN+rVV10 single point with independent-particle optics (39 atoms, 60 k-points, 1 k-point for the optics, 58 empty bands): 25 s on 16 vCPUs (Intel Xeon).", "Together these used 22 vCPU-minutes."]}}